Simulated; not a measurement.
{"formula": "NiBrCl", "space_group": "Pmn2_1", "property": "relaxed structure and formation energy", "method": {"name": "r²SCAN+U+rVV10 (U = 2.4 eV on Ni)", "program": "dft", "known_error": "On oxides and halides with a U in our tests, it missed measured formation enthalpies by 0.03 eV per atom and volumes by 2% on average. Its competing phases and elements may have used any of our builds. Put on one zero, their energies agreed within 0.13 meV per atom in nine of ten, but about one magnetic run in fifty ended in another state."}, "notes": ["A learned potential took the relaxation's first steps, and DFT finished it. No distortion of lower symmetry was looked for, except any that an order of spins or orbitals brings, so the crystal may be unstable against one.", "The hull is built from a list of measured and predicted phases of these elements, in the same method. Most of those were relaxed by a learned potential and then loosely by DFT, which in a few left the potential's cell as it was.", "The energies of the metals with a U, and of O₂, F₂ and Cl₂, each have a shift that is fitted to measured formation enthalpies.", "A label such as Ni1 counts that element's sites, in the structure's order.", "The formation energy is relative to Ni's fitted energy, solid Br₂ and Cl₂'s fitted energy.", "Our list of phases has no other structure of this formula, so none was compared.", "In our tests on five chlorides and bromides, the gap in r²SCAN with a U was up to 1.5 eV too narrow.", "r²SCAN+U+rVV10 can choose the wrong magnetic order, or give one to a crystal that really has none."], "values": {"formation_energy_eV_per_atom": -0.848, "energy_above_hull_meV_per_atom": 5, "band_gap_eV": 2.66, "gap_is_direct": false, "least_direct_gap_eV": 2.67, "density_g_per_cm3": 4.4, "volume_Å3_per_atom": 21.89, "magnetic_order": "antiferromagnetic", "kind_of_order_is_decided_in_this_method": true, "net_moment_μB_per_formula_unit": 0.0, "dimensions_of_bonding": 2, "is_polar": true, "nearest_neighbours_Å": {"Ni–Cl": 2.4, "Ni–Br": 2.54}, "neighbours": {"Ni1": "3 Cl (1 at 2.40 and 2 at 2.42 Å) and 3 Br at 2.54 Å [NiCl₃Br₃ octahedron, angles 87 to 95°]", "Ni2": "3 Cl (1 at 2.41 and 2 at 2.42 Å) and 3 Br (2 at 2.54 and 1 at 2.55 Å) [NiCl₃Br₃ octahedron, angles 87 to 95°]", "Br1": "3 Ni at 2.54 Å", "Br2": "3 Ni (2 at 2.54 and 1 at 2.55 Å)", "Cl1": "3 Ni (1 at 2.41 and 2 at 2.42 Å)", "Cl2": "3 Ni (1 at 2.40 and 2 at 2.42 Å)"}, "shortest_distances_of_other_pairs_Å": {"Ni–Ni": 3.5}, "lowest_mixture_of_other_formulas": [{"formula": "NiBr2", "space_group": "R-3m", "share_of_atoms": 0.5, "formation_energy_eV_per_atom": -0.666, "structure_is_from": "the Materials Project"}, {"formula": "NiCl2", "space_group": "R-3m", "share_of_atoms": 0.5, "formation_energy_eV_per_atom": -1.039, "structure_is_from": "the Materials Project"}], "energy_above_that_mixture_meV_per_atom": 5}, "structure": {"cell": {"a": 3.57, "b": 6.161, "c": 11.938}, "sites": [["Ni", "2a", 0, 0.0647, -0.0004], ["Ni", "2a", 0, 0.4235, 0.5], ["Br", "2a", 0, 0.4035, 0.8783], ["Br", "2a", 0, 0.7631, 0.6216], ["Cl", "2a", 0, 0.0956, 0.3902], ["Cl", "2a", 0, 0.7376, 0.1093]], "relaxed_in": "r²SCAN+U+rVV10 (U = 2.4 eV on Ni)", "before_relaxation": {"source": "a calculated one from the Open Quantum Materials Database", "space_group": "Pmn2_1", "cell": {"a": 3.524, "b": 6.153, "c": 12.666}, "sites": [["Ni", "2a", 0, 0.0458, 0], ["Ni", "2a", 0, 0.4406, 0.4994], ["Br", "2a", 0, 0.3846, 0.8861], ["Br", "2a", 0, 0.7791, 0.6133], ["Cl", "2a", 0, 0.114, 0.3964], ["Cl", "2a", 0, 0.7196, 0.1029]]}}, "notes_on_the_results": {"notes": ["Through its 3 Br and 3 Cl, each Ni shares edges with 6 Ni.", "The strongest bonds, judged by their lengths, form layers, and the shortest contact between those is Br–Cl at 3.77 Å.", "Occupations of the d shells' natural orbitals, out of 1 for each spin, with U = 2.4 eV on Ni: Ni1, majority 1.00 × 5 and minority 1.00 × 3, 0.19 × 2; Ni2, majority 1.00 × 5 and minority 1.00 × 3, 0.19 × 2.", "The band gap is indirect, from the zone-boundary point k = (0, 0.5, 0.5) to a point near k = (0.23, 0.28, 0.37). The least direct gap lies at a point near k = (0, 0.42, 0.39). Here k is in the reciprocal axes of the conventional cell."]}, "run_times": {"relaxation_and_ground_state": ["The learned potential PET-OMat, first guess at the structure, which DFT may not use (12 atoms): 7 s on 4 vCPUs (AMD EPYC).", "r²SCAN+U+rVV10 single point, 17 runs: from 9 s (12 atoms, 30 k-points, spin-polarised, light settings) to 59 s (24 atoms, 12 k-points, spin-polarised, light settings) on 4 vCPUs, summing to 7.4 min.", "r²SCAN+U+rVV10 single point, 6 runs (24 atoms, spin-polarised, light settings): from 4 s (15 k-points) to 12 s (18 k-points) on 16 vCPUs, summing to 42 s.", "r²SCAN+U+rVV10 relaxation, 4 runs (12 atoms, spin-polarised): from 13 s (36 k-points, 2 steps) to 39 s (162 k-points, 2 steps) on 16 vCPUs, summing to 1.8 min.", "r²SCAN+U+rVV10 single point with band energies, 3 runs (12 atoms, 162 k-points, spin-polarised): from 33 s (bands at 20 k-points) to 50 s (bands at 102 k-points) on 16 vCPUs (Intel Xeon), summing to 2.0 min.", "Together these used 1.7 vCPU-hours."]}}